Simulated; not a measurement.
{"formula": "MgMnAs2O7", "space_group": "P2_1/c", "property": "effective masses", "method": {"name": "r²SCAN+U without spin–orbit coupling or phonons, as the bare bands' conductivity masses, averaged over each edge's carriers at 300 K", "program": "The DFT code and BoltzTraP2 26.3.1"}, "notes": ["A carrier's mass is the harmonic mean over directions.", "The distance to the next band is the least at one k-point, among the states within 0.1 eV of the edge.", "The moments are held in their order, which a real crystal may have lost at 300 K. Another order, even of nearly the same energy, can halve or double a heavy mass.", "Values are capped at 50 mₑ. A heavier mass is only rough, and the interpolation's noise can make it far too light.", "These masses can depend strongly on the U, and with the same U two codes differed by a quarter in one of our tests. Real carriers in such a crystal may hop as small polarons, which are left out.", "Coordinates of k are in the reciprocal axes of the conventional cell.", "The remaining notes are on the crystal's structure and ground state.", "In our tests on oxides of divalent Mn or Ni, the gap in r²SCAN with a U was mostly too narrow, by up to 1.8 eV.", "r²SCAN+U can choose the wrong magnetic order, or give one to a crystal that really has none."], "caution": "Some of these results are doubtful; see the notes after them.", "structure": {"cell": {"a": 7.269, "b": 8.67, "c": 9.561, "beta": 116.76}, "sites": [["Mg", "4e", 0.2413, 0.0632, 0.122], ["Mn", "4e", 0.2588, 0.0556, 0.6254], ["As", "4e", 0.0226, 0.7387, 0.7151], ["As", "4e", 0.4793, 0.7449, 0.0393], ["O", "4e", 0.0048, 0.5814, 0.6087], ["O", "4e", 0.1462, 0.2472, 0.71], ["O", "4e", 0.0355, 0.5985, 0.126], ["O", "4e", 0.2486, 0.6963, 0.8808], ["O", "4e", 0.3561, 0.2539, 0.5393], ["O", "4e", 0.4571, 0.5921, 0.6226], ["O", "4e", 0.4933, 0.0876, 0.3507]], "relaxed_in": "r²SCAN+U (U = 1.7 eV on Mn)", "starting_structure": "a calculated one from the Materials Project"}, "values": {"electron_mass_mₑ": 0.42, "electron_masses_by_direction_mₑ": {"at 2° from the normal to the ab plane": 0.39, "at 2° from a": 0.44, "along b": 0.45}, "electron_density_of_states_mass_mₑ": 0.42, "effective_density_of_conduction_states_at_300_K_per_cm3": 6.7e+18, "conduction_bottom_at": "Γ", "distance_to_the_next_conduction_band_of_its_spin_eV": 1.45, "hole_mass_mₑ": 26, "hole_masses_by_direction_mₑ": {"along b": 11, "along a": "over 50", "normal to the ab plane": "over 50"}, "hole_density_of_states_mass_mₑ": 13, "effective_density_of_valence_states_at_300_K_per_cm3": 1.2e+21, "valence_top_at": "zone-boundary point k = (0.5, 0, 0)", "distance_to_the_next_valence_band_of_its_spin_eV": 0.06}, "ground_state": {"method": "r²SCAN+U", "program": "dft", "energy_above_hull_meV_per_atom": 0, "magnetic_order": "antiferromagnetic"}, "notes_on_the_results": {"notes": ["Holes, whose edge lies at the zone-boundary point k = (0.5, 0, 0): 10.6 mₑ along b, 56 along a and 310 normal to the ab plane, with a harmonic mean of 26.0. Their density-of-states mass, with all bands and valleys, is 13.4 mₑ. At the edge's own wavevector, the next band of its spin lies 0.10 eV lower. Among the states within 0.1 eV of the edge, that vertical distance falls to about 0.06 eV.", "The remaining notes are on the crystal's structure and ground state.", "The crystal's relaxation moved far from the starting structure."], "on_the_method": {"known_error": "We have no test on magnets or on bands as narrow as its holes', whose masses depend strongly on the functional and the U, and whose real carriers often hop as small polarons."}}, "run_times": {"this_property": ["r²SCAN+U single point with band energies, 5 runs (44 atoms, 72 k-points, spin-polarised): from 1.9 min (bands at 61 k-points) to 4.9 min (bands at 320 k-points) on 16 vCPUs (AMD EPYC), summing to 17 min.", "BoltzTraP2, band interpolation and Boltzmann transport (44 atoms, 6 bands, 381 irreducible k-points): 5 s on 4 vCPUs (Intel Xeon).", "Together these used 4.5 vCPU-hours."]}}